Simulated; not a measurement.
{"formula": "Sr2Pd4ZnIn3", "space_group": "P-4m2", "property": "orbital make-up of the electronic states", "method": {"name": "r²SCAN, with Löwdin's projections of the states", "program": "our DFT code", "known_error": "In our tests on 61 crystals, our DFT code and VASP agreed within 0.05 eV on a centre and 1 point on a share nine times in ten, but another choice of orbitals often changes a share by 10 to 60% of itself, and typically moves a centre by 0.1 eV, or by 0.3 for an early metal's d and 0.7 for a metal's p."}, "notes": ["Our DFT code projects the states on free atoms' orbitals, made orthogonal by Löwdin's method, and our own script averages over energy, so counts and shares are approximate.", "A shell's centre is the mean energy of the middle 80% of its filled states, over all its element's atoms, and its marks are the means around their 10% and 90% points. Its count includes its share of the bonds, so a formally empty shell has one too.", "In our tests against measurement (in arXiv:1505.05245 and arXiv:2007.11150), r²SCAN put the d states of Zn and Cd 1.6 to 3.2 eV too high.", "Energies are from the Fermi level, and states are counted down to −12 eV, or −17 for Zn 3d, In 5s and In 5p. A shell may have gaps between its marks, so its centre is a mean and needn't be a level. Weight in a distant band can pull a mark far out, and the centre too.", "Densities of states are of both spins, and are converged to about 5%, except beside narrow peaks and in dips. Those at the Fermi level are averaged over about 0.1 eV, so beside a steep edge they take in its tail.", "The rest of the states lies in shells that aren't named, such as most elements' outer s, or in no orbital, as between the atoms. Most metals' empty p shells aren't projected on, so their neighbours' counts and shares take in part of that weight.", "The empty d shell of Sr is projected on for the shares, and not for the counts.", "The d shell of Sr is wide enough to take in part of the neighbours' states, so its weight at the Fermi level can be too high.", "These states are calculated without spin–orbit coupling, which would split In 5p."], "structure": {"cell": {"a": 4.737, "c": 10.124}, "sites": [["Sr", "2g", 0, 0.5, 0.2439], ["Pd", "1a", 0, 0, 0], ["Pd", "1b", 0.5, 0.5, 0], ["Pd", "2g", 0, 0.5, 0.6138], ["Zn", "1c", 0.5, 0.5, 0.5], ["In", "1d", 0, 0, 0.5], ["In", "2g", 0, 0.5, 0.8756]], "relaxed_in": "r²SCAN", "starting_structure": "a calculated one from the Alexandria database"}, "values": {"filled_shells": {"Pd 4d": {"electrons_per_atom": 9.5, "centre_eV": -3.03, "lower_mark_eV": -4.1, "upper_mark_eV": -2.1}, "Zn 3d": {"electrons_per_atom": 10.0, "centre_eV": -7.24, "lower_mark_eV": -7.3, "upper_mark_eV": -7.1}, "In 5s": {"electrons_per_atom": 1.4, "centre_eV": -5.74, "lower_mark_eV": -7.3, "upper_mark_eV": -1.5}, "In 5p": {"electrons_per_atom": 2.3, "centre_eV": -2.39, "lower_mark_eV": -4.7, "upper_mark_eV": -0.3}}, "states_at_the_fermi_level_per_eV_per_atom": 0.46, "mean_states_per_eV_per_atom_in_ranges_from_the_fermi_level": {"−1.5 to 0 eV": 0.38, "−0.3 to 0 eV": 0.48, "0 to 0.3 eV": 0.47, "0 to 1.5 eV": 0.47}, "shares_at_the_fermi_level_percent": {"In 5p": 44, "Sr 4d": 19, "Pd 4d": 17, "In 5s": 5, "the rest": 15}, "states_at_the_fermi_level_per_eV_per_atom_of_its_element": {"Sr 4d": 0.44, "Pd 4d": 0.2, "Zn 3d": 0.006, "In 5s": 0.07, "In 5p": 0.67}}, "ground_state": {"method": "r²SCAN", "program": "our DFT code", "energy_above_hull_meV_per_atom": 54, "magnetic_order": "none"}, "notes_on_the_results": {"notes": ["Within 1.5 eV of the Fermi level the density of states, per eV and atom and averaged over about 0.1 eV, is highest (0.53) at +0.80 eV. Within 1.5 eV of the Fermi level it is lowest (0.27) at −1.40 eV."]}, "run_times": {"this_property": ["Our DFT code, r²SCAN single point with density of states, 2 runs (10 atoms, 256 k-points, 1,372-point k-mesh for the density of states): 42 to 46 s each on 16 vCPUs (AMD EPYC).", "Of these, the runs added for the analysis of the shells (methods run: r²SCAN) used 11 vCPU-minutes.", "Of these, the runs added for the analysis of the Fermi level (methods run: r²SCAN) used 12 vCPU-minutes.", "A calculation may also rest on runs that weren't added for it."]}}